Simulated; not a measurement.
{"formula": "NbSi2", "space_group": "P6_222", "property": "relaxed structure and ground state", "method": {"name": "optB86b-vdW", "program": "VASP 6.6.1", "in_general": "The crystal is relaxed with density functional theory in VASP, a plane-wave PAW code, using optB86b-vdW, a nonlocal van der Waals functional, with spin. DFT starts from a learned potential's guess (PET-MAD or PET-OMat) where that lies near the starting structure, and from the starting structure too where the guess goes far. A few collinear magnetic orders are tried wherever a moment survives, and the relaxation keeps the starting symmetry unless such an order lowers it. All this is at 0 K, for perfectly ordered crystals, without zero-point energy, spin–orbit coupling or a Hubbard U. VASP gives the energies, forces and stresses, and our own optimiser moves the atoms and the cell, with the stress corrected for the finite cutoff."}, "structure": {"cell": {"a": 4.805, "c": 6.606}, "sites": [["Nb", "3c", 0.5, 0, 0], ["Si", "6i", 0.1595, 0.319, 0]], "relaxed_in": "optB86b-vdW", "starting_structure": "a measured one from the Crystallography Open Database", "before_relaxation": {"space_group": "P6_222", "cell": {"a": 4.797, "c": 6.592}, "sites": [["Nb", "3c", 0.5, 0, 0], ["Si", "6i", 0.1593, 0.3186, 0]]}}, "values": {"volume_Å3_per_atom": 14.68, "density_g_per_cm3": 5.62, "formation_energy_eV_per_atom": -0.546, "band_gap_eV": 0.0, "magnetic_order": "none"}, "measured": ["Measured at an unlisted temperature: a = 4.797 Å and c = 6.592 Å (Materials Research Society Symposia Proceedings 646 N4.3.1, 2001; COD 1532204). The relaxed volume is 0.6% larger. In the measured cell, the relaxed fractional coordinates put every atom within 0.01 Å of its measured place."], "notes_on_the_results": {"notes": ["Relaxed NbSi₂: space group P6_222, 9 atoms in the primitive cell, 14.68 Å³ per atom, 5.62 g/cm³", "Neighbours: Nb has 10 Si (4 at 2.62, 4 at 2.74 and 2 at 2.83 Å) and 4 Nb at 3.26 Å. Si has 5 Si (2 at 2.57, 1 at 2.65 and 2 at 2.84 Å) and 5 Nb (2 at 2.62, 2 at 2.74 and 1 at 2.83 Å).", "Formation energy: −0.546 eV per atom, from bcc Nb (space group Im-3m) and Si (space group Fd-3m).", "Magnetism: no moments. No lower state came from starting with parallel spins.", "Band gap (optB86b-vdW): none, so it is a metal. The density of states at the Fermi level, averaged over about 0.1 eV, is 0.39 per eV per atom."]}, "run_times": {"this_calculation": ["VASP, optB86b-vdW single point, 4 runs (9 atoms): from 24 s (245 k-points, light settings) to 49 s (245 k-points, spin-polarised, light settings) on 16 vCPUs, summing to 2.6 min.", "The learned potential PET-OMat, finite-difference Hessian to precondition DFT's relaxation, 2 runs (9 atoms): 9 to 10 s each on 4 vCPUs (AMD EPYC).", "VASP, optB86b-vdW relaxation, 2 runs (9 atoms): 2.0 min (180 k-points, 4 steps) and 4.8 min (384 k-points, 3 steps) on 16 vCPUs (AMD EPYC).", "VASP, optB86b-vdW single point with band energies (9 atoms, 384 k-points, bands at 100 k-points): 88 s on 16 vCPUs (AMD EPYC).", "Together these used 2.9 vCPU-hours."]}}